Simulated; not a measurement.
{"formula": "MgZnF4", "space_group": "C2/m", "property": "effective masses", "method": {"name": "r²SCAN+rVV10 without spin–orbit coupling or phonons, as the bare bands' conductivity masses, averaged over each edge's carriers at 300 K", "program": "The DFT code and BoltzTraP2 26.3.1", "known_error": "We have no test on bands as narrow as its holes', whose masses depend strongly on the functional, and whose real carriers often hop as small polarons, while in our tests the electrons' masses of 12 semiconductors were 8% off HSE06's."}, "notes": ["The layers lie in the bc plane.", "A carrier's mass is the harmonic mean over directions.", "The distance to the next band is the least at one k-point, among the states within 0.1 eV of the edge.", "Values are capped at 50 mₑ. A heavier mass is only rough, and the interpolation's noise can make it far too light.", "Coordinates of k are in the reciprocal axes of the conventional cell.", "The remaining notes are on the crystal's structure and ground state.", "The gap of a halide in r²SCAN+rVV10 is typically 25 to 35% too narrow, by our tests."], "structure": {"cell": {"a": 10.058, "b": 3.084, "c": 5.347, "beta": 122.11}, "sites": [["Mg", "2a", 0, 0, 0], ["Zn", "2d", 0, 0.5, 0.5], ["F", "4i", 0.1121, 0, 0.4399], ["F", "4i", 0.3891, 0, 0.0501]], "relaxed_in": "r²SCAN+rVV10", "starting_structure": "a calculated one from the Alexandria database"}, "values": {"electron_mass_mₑ": 0.54, "electron_masses_by_direction_mₑ": {"along b": 0.51, "at 3° from c": 0.52, "at 3° from the normal to the bc plane": 0.63}, "electron_mass_within_layers_mₑ": 0.51, "electron_density_of_states_mass_mₑ": 0.54, "effective_density_of_conduction_states_at_300_K_per_cm3": 1e+19, "conduction_bottom_at": "Γ", "distance_to_the_next_conduction_band_eV": "over 5", "hole_mass_mₑ": 3.8, "hole_masses_by_direction_mₑ": {"along b": 1.5, "at 4° from a": 8.6, "at 4° from the normal to the ab plane": "over 50"}, "hole_mass_within_layers_mₑ": 2.8, "hole_density_of_states_mass_mₑ": 8.1, "effective_density_of_valence_states_at_300_K_per_cm3": 5.8e+20, "valence_top_at": "zone-boundary point k = (1, 0, −0.5)", "distance_to_the_next_valence_band_eV": 0.07}, "ground_state": {"method": "r²SCAN+rVV10", "program": "dft", "energy_above_hull_meV_per_atom": 122, "magnetic_order": "none"}, "notes_on_the_results": {"notes": ["Electrons, whose edge lies at Γ: 0.51 mₑ along b, 0.52 at 3° from c and 0.63 at 3° from the normal to the bc plane, with a harmonic mean of 0.54. Within the layers the mass runs from 0.51 mₑ along b to 0.52 along c, with a harmonic mean of 0.51. Their density-of-states mass, with all bands and valleys, is 0.54 mₑ. At the edge's own wavevector, the next band lies 5.35 eV higher. Among the states within 0.1 eV of the edge, that vertical distance falls to about 5.10 eV.", "Holes, whose edge lies at the zone-boundary point k = (1, 0, −0.5): 1.52 mₑ along b, 8.56 at 4° from a and 95 at 4° from the normal to the ab plane, with a harmonic mean of 3.83. Within the layers the mass runs from 1.52 mₑ along b to 21.1 along c, with a harmonic mean of 2.84. Their density-of-states mass, with all bands and valleys, is 8.08 mₑ. At the edge's own wavevector, the next band lies 0.30 eV lower. Among the states within 0.1 eV of the edge, that vertical distance falls to about 0.07 eV.", "The remaining notes are on the crystal's structure and ground state.", "Another structure of this formula, one from Alexandria in space group Pnc2, lies 117 meV per atom below the crystal."]}, "run_times": {"this_property": ["r²SCAN+rVV10 single point with band energies, 5 runs (6 atoms, 135 k-points): from 9 s (bands at 257 k-points) to 19 s (bands at 320 k-points) on 4 vCPUs, summing to 69 s.", "BoltzTraP2, band interpolation and Boltzmann transport (6 atoms, 3 bands, 733 irreducible k-points): 22 s on 4 vCPUs (AMD EPYC).", "Together these used 6.1 vCPU-minutes."]}}